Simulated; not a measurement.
{"formula": "C7H6S5", "space_group": "P-1", "property": "orbital make-up of the electronic states", "method": {"name": "r²SCAN+rVV10, with Löwdin's projections of the states", "program": "our DFT code", "known_error": "In our tests on 61 crystals, our DFT code and VASP agreed within 0.05 eV on a centre and 1 point on a share nine times in ten, but another choice of orbitals often changes a share by 10 to 60% of itself, and typically moves a centre by 0.1 eV, or by 0.3 for an early metal's d and 0.7 for a metal's p."}, "notes": ["Our DFT code projects the states on free atoms' orbitals, made orthogonal by Löwdin's method, and our own script averages over energy, so counts and shares are approximate.", "A shell's centre is the mean energy of the middle 80% of its filled states, over all its element's atoms, and its marks are the means around their 10% and 90% points. Its count includes its share of the bonds, so a formally empty shell has one too.", "Energies are from the valence-band top, and states are counted down to −12 eV, or −17 for C 2p and S 3p. A shell may have gaps between its marks, so its centre is a mean and needn't be a level. Weight in a distant band can pull a mark far out, and the centre too.", "The shares of the highest filled and the lowest empty state are means over any states that are degenerate with them. Those within 0.3 eV can differ, since a flatter band nearby can outweigh that state.", "The rest of the states lies in shells that aren't named, such as most elements' outer s, or in no orbital, as between the atoms."], "caution": "The crystal's structure or ground state is in some doubt; see the notes after the results.", "values": {"filled_shells": {"C 2p": {"electrons_per_atom": 3.2, "centre_eV": null, "lower_mark_eV": null, "upper_mark_eV": -2.9}, "H 1s": {"electrons_per_atom": 0.6, "centre_eV": -5.65, "lower_mark_eV": -8.1, "upper_mark_eV": -3.9}, "S 3p": {"electrons_per_atom": 4.0, "centre_eV": -4.44, "lower_mark_eV": -9.1, "upper_mark_eV": -1.1}}, "shares_within_0.3_eV_of_the_valence_band_top_percent": {"S 3p": 53, "C 2p": 41, "H 1s": 4, "the rest": 2}, "shares_within_0.3_eV_of_the_conduction_band_bottom_percent": {"S 3p": 47, "C 2p": 43, "H 1s": 1, "the rest": 9}, "shares_of_the_highest_filled_state_percent": {"S 3p": 54, "C 2p": 40, "H 1s": 4, "the rest": 2}, "shares_of_the_lowest_empty_state_percent": {"S 3p": 46, "C 2p": 43, "H 1s": 1, "the rest": 10}}, "structure": {"cell": {"a": 6.812, "b": 7.021, "c": 10.442, "alpha": 86.42, "beta": 83.53, "gamma": 72.87}, "sites": [["C", "2i", 0.1559, 0.4474, 0.2248], ["C", "2i", 0.2205, 0.225, 0.2337], ["C", "2i", 0.2343, 0.125, 0.348], ["C", "2i", 0.227, 0.0311, 0.5908], ["C", "2i", 0.2715, 0.1214, 0.1086], ["C", "2i", 0.2786, 0.7611, 0.7746], ["C", "2i", 0.2901, 0.8552, 0.5299], ["H", "2i", 0.0276, 0.5015, 0.1645], ["H", "2i", 0.1088, 0.5165, 0.3185], ["H", "2i", 0.1352, 0.1618, 0.0545], ["H", "2i", 0.2833, 0.5005, 0.1781], ["H", "2i", 0.3246, 0.9592, 0.119], ["H", "2i", 0.3911, 0.172, 0.0493], ["S", "2i", 0.1752, 0.2489, 0.4968], ["S", "2i", 0.2031, 0.0203, 0.7574], ["S", "2i", 0.2924, 0.6383, 0.9144], ["S", "2i", 0.3146, 0.8603, 0.3627], ["S", "2i", 0.3382, 0.6421, 0.6276]], "relaxed_in": "r²SCAN+rVV10", "starting_structure": "a measured one from the Crystallography Open Database"}, "ground_state": {"method": "r²SCAN+rVV10", "program": "our DFT code", "energy_above_hull_meV_per_atom": 206, "magnetic_order": "none"}, "notes_on_the_results": {"notes": ["Part of C 2p lies far down, among the s bands, which pull its lower mark down to −13.6 eV, and can pull its centre too, which comes out at −6.71 eV, so neither is given as a value.", "The remaining notes are on the crystal's structure and ground state.", "Its volume ends 6% smaller than in the measured structure from which it began. The calculation leaves out thermal and zero-point expansion.", "In our tests on crystals of molecules, so narrow a gap in r²SCAN+rVV10 was typically 25 to 40% narrower than HSE06's, which may itself be too narrow."]}, "run_times": {"this_property": ["Our DFT code, r²SCAN+rVV10 single point with density of states (36 atoms, 48 k-points, 486-point k-mesh for the density of states): 80 s on 16 vCPUs (AMD EPYC)."]}}